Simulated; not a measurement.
{"formula": "NiPd3Si4", "space_group": "P2_1/m", "property": "vacancy", "of": {"defect": "Ni vacancy", "charge": 0}, "method": {"name": "r²SCAN supercell, relaxed in a fixed cell", "program": "dft", "known_error": "In 25 pure metals the vacancy's energy was 0.3 eV from the measured one on average and up to 1.1 eV off; no alloy or metallic compound was checked, and of magnetic compounds only two oxides, whose O vacancies were 0.3 and 0.9 eV too high."}, "notes": ["It is in a supercell of 96 atoms that repeats every 10.9 Å.", "In the compound the chemical potential of Ni is at most its element's, and wherever it is lower, the vacancy costs less by as much."], "values": {"formation_energy_with_its_atom_put_in_its_element_eV": 1.91, "the_same_with_no_atom_moved_eV": 2.09, "element_as": "ferromagnetic fcc Ni (space group Fm-3m)", "change_of_net_moment_muB": 0.0}, "structure": {"cell": {"a": 5.471, "b": 3.431, "c": 12.009, "beta": 90.19}, "sites": [["Ni", "2e", 0.0029, 0.25, 0.1501], ["Pd", "2e", 0.0065, 0.25, 0.6601], ["Pd", "2e", 0.501, 0.25, 0.0936], ["Pd", "2e", 0.5048, 0.25, 0.5995], ["Si", "2e", 0.1565, 0.25, 0.9619], ["Si", "2e", 0.1767, 0.25, 0.463], ["Si", "2e", 0.6821, 0.25, 0.2787], ["Si", "2e", 0.6971, 0.25, 0.7975]], "relaxed_in": "r²SCAN", "starting_structure": "an ordered model of a disordered alloy, made by putting other elements into a structure from the Materials Project or the Crystallography Open Database and relaxing it with the learned potential PET-OMat"}, "ground_state": {"method": "r²SCAN", "program": "dft", "energy_above_hull_meV_per_atom": 37, "magnetic_order": "none"}, "notes_on_the_results": {"notes": ["Relaxing moves the nearest atoms: 6 Si by up to 0.11 Å inwards.", "A learned potential (PET-OMat) gave DFT its first guess, and found no other low minimum by pushing the atoms around this vacancy."]}, "run_times": {"this_property": ["The learned potential PET-OMat, relaxations of a supercell with a vacancy (95 atoms, 1 defect position): 36 s on 16 vCPUs (AMD EPYC).", "r²SCAN relaxation in a fixed cell, 2 runs (12 k-points, 4 steps): 71 s (96 atoms) and 80 s (95 atoms) on 16 vCPUs (AMD EPYC).", "r²SCAN single point, 5 runs: from 34 s (16 atoms, 648 k-points) to 10 min (95 atoms, 108 k-points) on 16 vCPUs, summing to 16 min.", "r²SCAN single point (16 atoms, 72 k-points): 13 s on 4 vCPUs (AMD EPYC).", "Together these used 5.1 vCPU-hours.", "Its runs, timed or not, include those on the perfect crystal, but not any shared ones behind its element's energy."]}}